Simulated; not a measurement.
{"formula": "Sr2FeAsO6", "space_group": "Fm-3m", "property": "lattice thermal conductivity", "of": {"temperature_K": 600}, "method": {"name": "the phonons' Boltzmann equation with three-phonon, four-phonon and isotope scattering but none by spins, and wave-like tunnelling between branches, on forces from r²SCAN+U", "program": "The DFT code, phono3py 4.13 and FourPhonon 1.3, with our own scripts for the force constants", "known_error": "In our test of r²SCAN near 300 K on 7 crystals with such strongly damped phonons, it was typically a factor of 1.4 from the measured value, and mostly too low. None of those was a metal or a magnet, or held hydrogen."}, "notes": ["The crystal is taken as perfectly ordered, and any mixing of its elements on one kind of site, as in a solid solution, would usually lower the conductivity, and greatly if their masses differ widely.", "The conductivity is a mean over directions, for the perfect lattice as it is at 0 K, whether or not that survives to this temperature.", "The force constants were fitted to the forces in 26 randomly displaced supercells, with Born charges found by perturbation theory with PBEsol+U, on the crystal as relaxed in that, with a U of 3.5 eV on Fe.", "The strongest bonds set the cubic forces' share, which says little of a loosely held atom.", "The carriers' medians are weighted by the heat that each mode carries, and that of the free path needn't be the product of the other two. These medians follow whichever modes still carry the heat, so more scattering can raise them.", "Branches are counted from the lowest at each wavevector.", "The phonons' mesh has 729 wavevectors, and a listed mode's share of the heat is that of all its equivalent wavevectors together. The modes nearest Γ also stand for the longer waves that the mesh misses, so their shares, and those of the lowest frequencies, depend on the mesh. The four-phonon rates are sampled at random, so the lifetime and share of a mode that is scattered mostly that way can be far off.", "Tunnelling between branches is in the conductivity, and is left out of the shares of the heat and of the medians.", "The heat capacity and the diffusivity too are the vibrations' alone.", "Wavevectors q are in the reciprocal axes of the conventional cell.", "The remaining notes are on the crystal's structure and ground state.", "In our tests on oxides, the gap in r²SCAN with a U missed measured ones by 0.5 eV on average, and was about as often too wide as too narrow.", "r²SCAN+U can choose the wrong magnetic order, or give one to a crystal that really has none."], "caution": "Some of these results are doubtful; see the notes after them.", "values": {"conductivity_W_per_m_K": 3.3, "isotopically_pure_conductivity_W_per_m_K": 3.3, "conductivity_in_100_nm_grains_W_per_m_K": 3.1, "frequency_below_which_heat_is_carried_in_100_nm_grains_cm-1": {"50%": 123, "90%": 325}, "percent_of_heat_by_the_lowest_three_branches_in_100_nm_grains": 40, "lattice_thermal_diffusivity_mm2_per_s": 0.96, "isochoric_heat_capacity_MJ_per_m3_K": 3.41, "heat_carriers": {"median_free_path_nm": 2.5, "median_speed_km_per_s": 3.7, "median_lifetime_ps": 0.95, "percent_of_heat_capacity_that_carries_half_the_heat": 3.7}, "frequency_below_which_heat_is_carried_cm-1": {"50%": 112, "90%": 314}, "percent_of_heat_by_frequency_cm-1": {"0 to 50": 11, "50 to 100": 29, "100 to 150": 20, "150 to 200": 18, "200 to 250": 8, "250 to 300": 3, "300 to 350": 2, "350 to 400": 1, "400 to 450": 2, "over 450": 5}, "percent_of_heat_by_branch": {"1": 17, "2": 17, "3": 9, "4": 11, "5": 2, "6": 3, "7 to 30": 41}, "modes_that_carry_the_most_heat": [{"branch": 3, "at": "q = (1/9, 1/9, 1/9)", "equivalent_wavevectors": 8, "frequency_cm-1": 64, "speed_km_per_s": 7.3, "lifetime_ps": 3.4, "percent_of_heat": 5.3}, {"branch": 4, "at": "q = (1/3, 1/9, 1/9)", "equivalent_wavevectors": 24, "frequency_cm-1": 110, "speed_km_per_s": 5.6, "lifetime_ps": 2.8, "percent_of_heat": 5.2}, {"branch": 2, "at": "q = (1/9, 1/9, 1/9)", "equivalent_wavevectors": 8, "frequency_cm-1": 34, "speed_km_per_s": 3.9, "lifetime_ps": 6.8, "percent_of_heat": 3.1}, {"branch": 1, "at": "q = (1/9, 1/9, 1/9)", "equivalent_wavevectors": 8, "frequency_cm-1": 34, "speed_km_per_s": 3.9, "lifetime_ps": 6.8, "percent_of_heat": 3.1}, {"branch": 2, "at": "q = (2/9, 0, 0)", "equivalent_wavevectors": 6, "frequency_cm-1": 43, "speed_km_per_s": 4.3, "lifetime_ps": 6.7, "percent_of_heat": 2.5}, {"branch": 1, "at": "q = (2/9, 0, 0)", "equivalent_wavevectors": 6, "frequency_cm-1": 43, "speed_km_per_s": 4.3, "lifetime_ps": 6.7, "percent_of_heat": 2.5}, {"branch": 2, "at": "q = (1/3, 1/9, 1/9)", "equivalent_wavevectors": 24, "frequency_cm-1": 67, "speed_km_per_s": 3.7, "lifetime_ps": 2.9, "percent_of_heat": 2.4}, {"branch": 1, "at": "q = (1/3, 1/9, 1/9)", "equivalent_wavevectors": 24, "frequency_cm-1": 65, "speed_km_per_s": 3.7, "lifetime_ps": 2.8, "percent_of_heat": 2.4}], "heat_capacity_weighted_anharmonic_linewidth_percent_of_frequency": 6.1, "cubic_forces_at_classical_thermal_displacements_percent_of_harmonic": 21, "four_phonon_percent_of_heat_carrying_phonons_scattering": 27, "tunnelling_percent_of_conductivity": 22}, "structure": {"cell": {"a": 7.697}, "sites": [["Sr", "8c", 0.25, 0.25, 0.25], ["Fe", "4a", 0, 0, 0], ["As", "4b", 0.5, 0.5, 0.5], ["O", "24e", 0.2608, 0, 0]], "relaxed_in": "r²SCAN+U (U = 2.5 eV on Fe)", "starting_structure": "a calculated one from the Alexandria database"}, "ground_state": {"method": "r²SCAN+U", "program": "dft", "energy_above_hull_meV_per_atom": 72, "magnetic_order": "antiferromagnetic"}, "notes_on_the_results": {"notes": ["The forces are those of the antiferromagnetic state that was calculated, at 0 K. Its spins then have less symmetry than the crystal, so the fit averages the force constants over their domains, and misses the harmonic forces by 1.2%. Heat that the spins carry is left out, and so is their scattering of phonons. That scattering would lower the lattice's part, above all where the spins are disordered. In our test at 300 K, MnF₂, MnO and MnTe, and NiO and Fe₂O₃ with a U, came out at 0.7 to 1.4 times their measured conductivities, but Cr₂O₃ at 3.4 times.", "The conductivity would be 41% higher without four-phonon scattering, and 2% lower in the relaxation-time approximation.", "Our own correction for the longest sound waves, which phono3py's mesh samples poorly, gives 7% of the conductivity.", "The grains' walls are taken to scatter every phonon. The conductivity in grains includes 0.72 W/(m K) of tunnelling, which was calculated again with the walls' scattering added to the modes' widths.", "Tunnelling isn't calculated again for the mean values without four-phonon scattering and with one isotope of each element, but is held at 0.72 W/(m K).", "By the fitted force constants, the lowest optical mode at Γ is 54 cm⁻¹, with 100% of its kinetic energy on O; and the lowest mode of the waves that double the cell, at X, is 103 cm⁻¹, moving the atoms mostly across the wavevector, with 100% of its kinetic energy on O. A mode can be low because its atoms are heavy, so these shares needn't show which atom is held most loosely.", "At 600 K its phonons are strongly damped. Heat then also shifts their frequencies, which is left out, and can change the value by a third or more.", "A separate calculation of its harmonic spectrum, by frozen waves, found no imaginary mode at its own wavevectors.", "The remaining notes are on the crystal's structure and ground state.", "The crystal's relaxation began in space group I4/m with 10 atoms in the primitive cell, and ended within 0.03 Å of the higher symmetry of space group Fm-3m."]}, "run_times": {"this_property": ["Drawing of randomly displaced supercells: 1 s on 4 vCPUs (Intel Xeon).", "r²SCAN+U single point, 30 runs (spin-polarised): from 14 s (60 atoms, 2×2×2 k-mesh) to 47 s (100 atoms, 2×2×2 k-mesh) on 16 vCPUs (AMD EPYC), summing to 13 min.", "PBEsol+U single point (20 atoms, 36 k-points, spin-polarised): 9 s on 4 vCPUs (AMD EPYC).", "PBEsol+U relaxation (20 atoms, 36 k-points, spin-polarised, 5 steps): 14 s on 4 vCPUs (AMD EPYC).", "PBEsol+U relaxation (20 atoms, 200 k-points, spin-polarised, 2 steps): 10 s on 16 vCPUs (AMD EPYC).", "PBEsol+U single point with band energies, 2 runs (20 atoms, 200 k-points, spin-polarised): 10 s (bands at 9 k-points) and 15 s (bands at 46 k-points) on 16 vCPUs (AMD EPYC).", "PBEsol+U DFPT permittivity and Born charges with their ground state (20 atoms, 64 k-points, further k-points of its own for the field's response, spin-polarised): 29 s on 16 vCPUs (AMD EPYC).", "phono3py and FourPhonon, phonon Boltzmann transport with three-phonon scattering and randomly sampled four-phonon processes, after a fit of force constants to given forces (10 atoms, 729 three-phonon q-points): 92 s on 16 vCPUs (AMD EPYC).", "Together these used 4.1 vCPU-hours."]}}